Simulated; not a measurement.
{"formula": "Rb2PdF6", "space_group": "P6_3mc", "property": "spin–orbit splittings at the band edges", "method": {"name": "r²SCAN with spin–orbit coupling", "program": "dft", "known_error": "In our tests on 11 semiconductors with no atom heavier than tellurium, r²SCAN's split-off energies were typically 5% under the measured ones (in Carrier and Wei, arXiv:cond-mat/0403409), while its gaps are usually too narrow, and its spin splittings have had only one test against measurement (Sakano et al., arXiv:1205.3005)."}, "notes": ["The bands, and so the gap, were made self-consistent with spin–orbit coupling, with no atom moved.", "Coordinates of k are in the reciprocal axes of the conventional cell.", "The remaining notes are on the crystal's structure and ground state.", "In our tests on compounds of Rh, Ir, Pd, Pt or Au with oxygen or a halogen, the gap in r²SCAN was typically 30 to 50% narrower than HSE06's, which may itself be too wide."], "structure": {"cell": {"a": 5.972, "c": 9.681}, "sites": [["Rb", "2a", 0, 0, 0], ["Rb", "2b", "1/3", "2/3", 0.2291], ["Pd", "2b", "1/3", "2/3", 0.8476], ["F", "6c", 0.178, 0.822, 0.7385], ["F", "6c", 0.484, 0.516, 0.9626]], "relaxed_in": "r²SCAN", "starting_structure": "a calculated one from the Materials Cloud three-dimensional crystals database, as copied in the data set Massive Atomic Diversity"}, "values": {"r²SCAN_gap_without_the_coupling_eV": 2.87, "r²SCAN_gap_with_the_coupling_eV": 2.79, "valence_top_at": "near k = (0.46, 0.04, 0.08)", "conduction_bottom_at": "L", "valence_spin_splitting_meV": 3, "valence_spin_splitting_coefficient_α_eV_Å": "under 0.05", "conduction_spin_splitting_meV": 0}, "ground_state": {"method": "r²SCAN", "program": "dft", "energy_above_hull_meV_per_atom": 0, "magnetic_order": "none"}, "notes_on_the_results": {"notes": ["Without the coupling, the valence edge at M has three levels within 39 meV. With it, the second pair of levels there lies 36 meV lower than the first, and the third 172 meV lower. The closest fit to one threefold level has a split-off energy of 151 meV. That doesn't count as a value, since without the coupling another level lies only 32 meV beyond them, and may be among those pairs.", "Without the coupling, the conduction edge isn't a threefold level that lies clear of the other bands, so it gets no split-off energy.", "Spins at the valence edge: the band's two branches lie 3.0 meV apart. The edge lies 0.074 Å⁻¹ from M, where time reversal makes them meet, and under 1 meV higher than the band there. Near M they have no splitting that is linear in k, or one with a coefficient under 0.05 eV Å. The fit gives about 0.033, which is too small to be resolved here.", "Spins at the conduction edge: the band's two branches lie within 1 meV of each other. At L the level is fourfold, or nearly, so no one linear coefficient describes it."]}, "run_times": {"this_property": ["r²SCAN+SOC single point with band energies (18 atoms, 48 k-points, with a search for the band edges over many further k-points): 57 s on 16 vCPUs (AMD EPYC)."]}}